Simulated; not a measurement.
{"material": "amorphous Si₆₇B₂₁Zr₁₂ oxynitride with 9% N", "family": "silicate glasses and oxynitrides", "design": {"base": "Si", "second": "B", "second_percent": 21, "third": "Zr", "third_percent": 12, "fourth": null, "fourth_percent": 0, "nitrogen": 9}, "nominal_atomic_percent": {"B": 7.46, "N": 5.8, "O": 58.65, "Si": 23.81, "Zr": 4.27}, "method": "One cell of this glass, which learned potentials quenched from the melt and DFT then relaxed. One cell's values scatter about the glass's. Springs kept the hot anions from pairing. So fast a quench leaves more disorder than a real glass has, and the composition may really crystallise or unmix. VASP then calculated the cells in r²SCAN+rVV10 at one k-point, without spin. A cell counts as relaxed if no force is over 0.15 eV/Å. A learned potential proposes how the ions follow a strain or a field, and directions in which it slides are pinned. That can leave one cell's modulus a fifth too high. The moduli are Voigt's averages, an upper bound. Neighbours are counted within 1.32 times the cation's usual distance to its three nearest anions, and their means are over the cations. The mean bond length averages each kind of bond's median. The formation energy is from the elements' crystals and molecules, whose runs had their own cutoff and k-meshes, with no correction. The electrons' responses are plain r²SCAN's. The spectrum is of independent electrons on a finer mesh, with the empty bands raised by HSE06's shift. Tauc's line is fitted where α is 30,000 to 200,000 per cm, and no gap is given where it ends well below the cells' lowest transitions. The index is at 633 nm, from ε∞ in a finite field, with that spectrum's dispersion.", "check_against_measurements": {"summary": "Against measurements on dense films and bulk glasses of oxides and oxynitrides, this method's mean error, and its root-mean-square error in a change, were: density 1% low and 5% (45 cases); Young's modulus 18% low and 21% (29 cases); index 1% high and 3% (34 cases); dielectric constant κ 3% low and 37% (76 cases); Tauc gap 13% low and 23% (31 cases, and 1 with no value). Over amorphous materials of all sorts, they were 1% high and 2% for 50 bond lengths, and 1% high and 13% for 53 coordination numbers. No formation energy or thermal conductivity was compared.", "properties": {"density": {"bar": "met", "least_change_taken_as_resolved": "12%"}, "Young's modulus": {"bar": "missed, with an error in a change of 21% (23% among films), against a bar of 11% and 64% for predicting no change", "least_change_taken_as_resolved": "26%"}, "refractive index": {"bar": "missed, with an error in a change of 4.1% among films, against a bar of 3.5% and 19% for predicting no change", "least_change_taken_as_resolved": "7%"}, "dielectric constant κ": {"bar": "missed, with an error in a change of 37% (45% among films), against a bar of 15% and 90% for predicting no change", "least_change_taken_as_resolved": "57%"}, "Tauc gap": {"bar": "missed, with an error in a change of 23%, against a bar of 9% and 39% for predicting no change", "least_change_taken_as_resolved": "26%"}, "mean bond length": {"bar": "missed, with an error in a change of 2.7% among films, against a bar of 2% and 22% for predicting no change", "least_change_taken_as_resolved": "4%"}, "mean coordination number": {"bar": "missed, with an error in a change of 13% (15% among films), against a bar of 10% and 69% for predicting no change", "least_change_taken_as_resolved": "17%"}}}, "caution": "Some of these results are doubtful; see the notes after them.", "atoms_in_the_cell": {"B": 8, "N": 6, "O": 59, "Si": 24, "Zr": 4}, "density_g_per_cm3": 2.387, "youngs_modulus_gpa": 61.448, "mean_coordination": 3.944, "mean_bond_length_angstrom": 1.659, "formation_energy_ev_per_atom": -2.737, "bulk_modulus_gpa": 34.191, "shear_modulus_gpa": 25.593, "failures": [], "structure_from_the_learned_potential": {"cubic_cell_side_angstrom": 11.425, "positions_angstrom": {"B": [[7.72, 10.028, 1.204], [1.402, 7.188, 3.688], [7.19, 6.518, 1.321], [5.974, 1.158, 5.371], [6.402, 2.175, 7.605], [3.214, 9.726, 7.913], [5.433, 11.042, 1.349], [5.636, 6.61, 10.696]], "N": [[1.473, 7.257, 6.96], [6.337, 2.366, 6.126], [3.379, 2.135, 0.938], [10.871, 10.118, 3.838], [1.83, 8.414, 4.385], [6.72, 10.756, 1.924]], "O": [[3.899, 7.145, 5.795], [4.31, 11.248, 2.106], [10.119, 7.542, 11.26], [7.783, 0.16, 9.544], [1.814, 6.767, 2.452], [9.85, 11.369, 6.224], [5.928, 2.795, 0.037], [9.62, 2.511, 6.183], [9.702, 3.511, 3.64], [7.864, 4.187, 1.243], [5.924, 6.387, 9.396], [2.54, 6.28, 9.222], [6.241, 1.089, 4.039], [9.189, 7.06, 8.957], [10.152, 5.608, 6.509], [1.626, 11.094, 5.106], [0.633, 6.29, 4.37], [10.973, 1.33, 4.315], [0.464, 1.442, 7.05], [4.61, 4.4, 1.585], [8.434, 2.35, 10.81], [9.782, 1.437, 8.611], [1.564, 3.989, 2.043], [5.098, 11.385, 0.022], [1.851, 5.736, 0.15], [7.146, 9.173, 8.788], [2.679, 4.775, 6.009], [5.428, 1.489, 8.242], [2.684, 8.89, 8.855], [7.478, 2.58, 8.335], [10.993, 5.611, 1.517], [7.637, 1.762, 1.898], [8.643, 0.192, 3.817], [0.466, 3.502, 5.25], [5.36, 4.914, 6.093], [2.271, 11.183, 0.208], [3.878, 10.858, 8.274], [7.923, 4.546, 5.459], [8.82, 9.656, 1.916], [1.751, 10.378, 2.563], [9.027, 6.351, 4.187], [2.534, 2.171, 3.654], [3.286, 1.561, 6.703], [5.351, 0.135, 6.026], [4.149, 5.503, 3.873], [11.103, 10.526, 1.081], [9.615, 9.556, 9.64], [3.124, 9.447, 6.581], [3.769, 4.2, 10.563], [6.28, 4.006, 3.748], [6.737, 6.844, 0.113], [6.416, 6.141, 2.433], [4.368, 6.629, 11.189], [7.576, 9.67, 11.328], [7.739, 6.915, 6.478], [0.323, 7.876, 9.322], [0.926, 1.398, 1.697], [10.769, 8.063, 2.251], [8.546, 6.586, 1.671]], "Si": [[3.967, 5.557, 5.512], [3.133, 5.712, 10.609], [7.463, 2.761, 0.622], [1.216, 5.495, 1.606], [8.801, 5.96, 5.739], [1.21, 9.986, 4.039], [8.363, 1.65, 9.351], [10.055, 11.4, 4.599], [4.415, 0.61, 7.306], [10.38, 9.637, 2.27], [2.547, 8.081, 5.924], [4.433, 3.337, 0.359], [1.739, 7.573, 8.59], [6.433, 3.904, 5.446], [10.489, 2.813, 4.844], [5.27, 5.03, 2.866], [10.311, 1.302, 7.09], [8.051, 10.033, 9.82], [10.215, 8.039, 9.74], [3.658, 0.454, 0.695], [1.11, 11.242, 1.359], [2.107, 2.457, 2.142], [10.117, 6.953, 1.29], [7.324, 0.574, 2.967]], "Zr": [[7.366, 7.297, 8.359], [0.716, 5.454, 6.082], [8.358, 4.792, 3.138], [1.765, 1.615, 5.479]]}}, "structure_relaxed_by_dft": {"cubic_cell_side_angstrom": 11.442, "positions_angstrom": {"B": [[7.737, 10.071, 1.201], [1.412, 7.195, 3.707], [7.206, 6.535, 1.35], [5.97, 1.165, 5.398], [6.388, 2.195, 7.63], [3.185, 9.745, 7.94], [5.451, 11.091, 1.363], [5.659, 6.631, 10.727]], "N": [[1.467, 7.261, 6.973], [6.338, 2.379, 6.147], [3.385, 2.152, 0.931], [10.874, 10.127, 3.848], [1.817, 8.426, 4.402], [6.741, 10.803, 1.926]], "O": [[3.889, 7.144, 5.801], [4.316, 11.298, 2.122], [10.096, 7.546, 11.279], [7.806, 0.148, 9.497], [1.805, 6.773, 2.464], [9.858, 11.398, 6.232], [5.939, 2.81, 0.04], [9.646, 2.521, 6.163], [9.724, 3.484, 3.606], [7.894, 4.213, 1.207], [5.972, 6.374, 9.434], [2.539, 6.296, 9.239], [6.245, 1.091, 4.064], [9.165, 7.066, 8.963], [10.192, 5.549, 6.523], [1.621, 11.106, 5.118], [0.687, 6.274, 4.415], [11.004, 1.317, 4.32], [0.466, 1.453, 7.05], [4.63, 4.416, 1.593], [8.435, 2.311, 10.836], [9.789, 1.475, 8.608], [1.572, 4.0, 2.047], [5.102, 11.418, 0.022], [1.87, 5.753, 0.159], [7.155, 9.16, 8.801], [2.712, 4.752, 6.046], [5.403, 1.514, 8.261], [2.637, 8.913, 8.878], [7.467, 2.594, 8.366], [11.013, 5.624, 1.505], [7.623, 1.809, 1.932], [8.66, 0.218, 3.818], [0.484, 3.491, 5.223], [5.403, 4.945, 6.102], [2.283, 11.195, 0.223], [3.838, 10.89, 8.294], [7.953, 4.551, 5.445], [8.829, 9.667, 1.912], [1.741, 10.383, 2.572], [9.119, 6.308, 4.17], [2.549, 2.171, 3.65], [3.279, 1.578, 6.7], [5.352, 0.143, 6.067], [4.156, 5.487, 3.895], [11.115, 10.548, 1.092], [9.624, 9.56, 9.645], [3.12, 9.448, 6.607], [3.792, 4.229, 10.585], [6.288, 3.988, 3.756], [6.738, 6.871, 0.152], [6.442, 6.13, 2.464], [4.376, 6.67, 11.19], [7.59, 9.725, 11.336], [7.817, 6.936, 6.438], [0.293, 7.845, 9.337], [0.939, 1.396, 1.709], [10.793, 8.08, 2.245], [8.562, 6.595, 1.697]], "Si": [[3.985, 5.555, 5.534], [3.146, 5.738, 10.626], [7.472, 2.772, 0.623], [1.218, 5.505, 1.606], [8.864, 5.948, 5.728], [1.203, 9.995, 4.051], [8.366, 1.651, 9.357], [10.064, 11.414, 4.602], [4.393, 0.623, 7.331], [10.386, 9.652, 2.274], [2.541, 8.088, 5.938], [4.444, 3.356, 0.363], [1.719, 7.576, 8.608], [6.461, 3.91, 5.452], [10.518, 2.812, 4.821], [5.283, 5.027, 2.887], [10.326, 1.318, 7.091], [8.058, 10.042, 9.819], [10.202, 8.032, 9.755], [3.664, 0.468, 0.698], [1.111, 11.255, 1.365], [2.115, 2.468, 2.137], [10.127, 6.965, 1.297], [7.328, 0.598, 2.983]], "Zr": [[7.356, 7.294, 8.317], [0.746, 5.43, 6.121], [8.378, 4.775, 3.123], [1.761, 1.615, 5.466]]}}, "notes_on_the_results": {"known_limit": "Over the 6 cells of amorphous Si₆₇B₂₁Zr₁₂ oxynitride with 9% N, 3 of the 45 B atoms have only two neighbours. The learned potential's fast quench often leaves such atoms, so boron's coordination here, and the properties that depend on it, needn't be a real glass's."}, "run_times": ["melt and quench on the learned potential PET-MAD-S 1.6 (with VASP's single points, to correct its pressure), 6 runs (96 to 101 atoms): 3,104 to 10,580 s each on 4 vCPUs (AMD EPYC, Intel Xeon).", "r²SCAN+rVV10 relaxation in VASP, 6 runs (96 to 101 atoms): 316 to 653 s each on 16 vCPUs (AMD EPYC, Intel Xeon).", "r²SCAN response to a field in VASP, 4 runs (96 to 101 atoms): 982 to 2,664 s each on 16 vCPUs (AMD EPYC, Intel Xeon).", "r²SCAN+rVV10 force constants in VASP, 4 runs (96 to 101 atoms): 621 to 698 s each on 16 vCPUs (AMD EPYC).", "r²SCAN+rVV10 elastic constants in VASP, 6 runs (96 to 101 atoms): 832 to 1,410 s each on 16 vCPUs (AMD EPYC, Intel Xeon).", "HSE06 levels in VASP, 4 runs (96 to 101 atoms): 186 to 265 s each on 16 vCPUs (AMD EPYC, Intel Xeon).", "r²SCAN optical spectrum in VASP, 4 runs (96 to 101 atoms): 452 to 648 s each on 16 vCPUs (AMD EPYC).", "r²SCAN response to a field in VASP (again, by damped steps, as the Born charges had missed their sum rule), 3 runs (96 to 101 atoms): 2,540 to 6,896 s each on 16 vCPUs (AMD EPYC)."]}